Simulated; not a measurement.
{"formula": "CoRh6Pt", "space_group": "P4/mmm", "property": "Bader charges", "method": {"name": "r²SCAN, with Bader's analysis of the density", "program": "our DFT code", "known_error": "In our tests on over 100 crystals, our DFT code's and VASP's mean charges of an element differed by 0.01 e in the median, and by about 0.3 e at most, in perchlorates, where our DFT code's match a calculation with all the electrons."}, "notes": ["Sites are numbered by element in the order of the structure's list, and are given only where an element's atoms differ by 0.05 e or more.", "A Bader charge is not an oxidation state: in a salt it's usually smaller, and in an alloy it also counts how the atoms share the space.", "Our own script averages the atoms' charges, and gives any maximum of the density on a bond between two like atoms of a non-metal or metalloid to those atoms.", "Electrons between the atoms, as in an electride, count as an atom's unless the density has a maximum there.", "The values leave out spin–orbit coupling.", "The remaining notes are on the crystal's structure and ground state.", "r²SCAN puts the magnetic metals Cr, Fe and Co too low in energy beside many of their compounds, so one that has been made can seem unstable, most of all where that element is among its competing phases.", "r²SCAN can give a metal moments that are too large, or that the real one lacks, and can choose the wrong order."], "structure": {"cell": {"a": 3.806, "c": 7.564}, "sites": [["Co", "1a", 0, 0, 0], ["Rh", "1c", 0.5, 0.5, 0], ["Rh", "1d", 0.5, 0.5, 0.5], ["Rh", "4i", 0, 0.5, 0.2422], ["Pt", "1b", 0, 0, 0.5]], "relaxed_in": "r²SCAN", "starting_structure": "a calculated one from the Alexandria database"}, "values": {"mean_charges_e": {"Co": 0.5, "Rh": -0.03, "Pt": -0.31}, "charges_of_unlike_sites_e": {"Rh1": -0.13, "Rh2": 0.06, "Rh3": -0.03}, "mean_basin_volumes_Å3": {"Co": 10.2, "Rh": 13.9, "Pt": 15.7}}, "ground_state": {"method": "r²SCAN", "program": "our DFT code", "energy_above_hull_meV_per_atom": 34, "magnetic_order": "antiferromagnetic"}, "run_times": {"this_property": ["Our DFT code, r²SCAN single point with Bader charges (16 atoms, 392 k-points, spin-polarised): 56 s on 16 vCPUs (AMD EPYC)."]}}